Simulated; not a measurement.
{"formula": "SrEu(OH)2Br2", "space_group": "Cm", "property": "relaxed structure and formation energy", "method": {"name": "r²SCAN", "program": "dft", "known_error": "On oxides and halides in our tests, it missed measured formation enthalpies by 0.07 eV per atom and volumes by 1% on average. Its competing phases and elements may have used any of our builds. Put on one zero, their energies agreed within 0.13 meV per atom in nine of ten, but about one magnetic run in fifty ended in another state."}, "notes": ["A learned potential took the relaxation's first steps, and DFT finished it. No distortion of lower symmetry was looked for, except any that an order of spins or orbitals brings, so the crystal may be unstable against one.", "The hull is built from a list of measured and predicted phases of these elements, in the same method. Most of those were relaxed by a learned potential and then loosely by DFT, which in a few left the potential's cell as it was.", "The formation energy leaves out zero-point energy, which matters with so much hydrogen.", "A label such as O1 counts that element's sites, in the structure's order.", "Our list of phases has no other structure of this formula, so none was compared.", "r²SCAN can make the volume of a compound of divalent Eu 5% too small.", "r²SCAN can choose the wrong magnetic order, or give one to a crystal that really has none."], "caution": "Some of these results are doubtful; see the notes after them.", "structure": {"cell": {"a": 11.56, "b": 4.043, "c": 7.532, "beta": 119.14}, "sites": [["Sr", "2a", 0, 0, 0], ["Eu", "2a", 0.3599, 0, 0.4991], ["O", "2a", 0.375, 0, 0.8338], ["O", "2a", 0.9844, 0, 0.661], ["H", "2a", 0.0605, 0, 0.6405], ["H", "2a", 0.2971, 0, 0.8496], ["Br", "2a", 0.6069, 0, 0.4086], ["Br", "2a", 0.7537, 0, 0.0946]], "relaxed_in": "r²SCAN", "before_relaxation": {"source": "a calculated one from the Open Quantum Materials Database", "space_group": "Cm", "cell": {"a": 11.542, "b": 3.993, "c": 7.367, "beta": 119.36}, "sites": [["Sr", "2a", 0, 0, 0], ["Eu", "2a", 0.3601, 0, 0.4989], ["O", "2a", 0.3731, 0, 0.8274], ["O", "2a", 0.9772, 0, 0.6476], ["H", "2a", 0.0554, 0, 0.6299], ["H", "2a", 0.2953, 0, 0.8467], ["Br", "2a", 0.6089, 0, 0.4104], ["Br", "2a", 0.7499, 0, 0.087]]}}, "values": {"formation_energy_eV_per_atom": -2.16, "energy_above_hull_meV_per_atom": 9, "cohesive_energy_eV_per_atom": 4.28, "band_gap_eV": 0.64, "gap_is_direct": false, "least_direct_gap_eV": 0.7, "density_g_per_cm3": 4.68, "volume_Å3_per_atom": 19.22, "magnetic_order": "ferromagnetic", "kind_of_order_is_decided_in_this_method": false, "net_moment_μB_per_formula_unit": 7.0, "dimensions_of_bonding": 3, "is_polar": true, "nearest_neighbours_Å": {"O–H": 0.96, "Eu–O": 2.44, "Sr–O": 2.45, "H–Br": 2.89}, "neighbours": {"Sr": "3 O (2 at 2.45 and 1 at 2.47 Å) and 5 Br (1 at 3.25, 2 at 3.34 and 2 at 3.37 Å) [SrO₃Br₅ square antiprism]", "Eu": "3 O at 2.44 Å and 5 Br (1 at 3.24, 2 at 3.34 and 2 at 3.35 Å) [EuO₃Br₅ square antiprism]", "O1": "1 H at 0.96 Å, 1 Eu at 2.44 Å and 2 Sr at 2.45 Å", "O2": "1 H at 0.96 Å, 2 Eu at 2.44 Å and 1 Sr at 2.47 Å", "H1 and H2": "1 O at 0.96 Å, facing 2 Br at 2.89 to 2.94 Å (O–H···Br 122 to 123°)", "Br1": "2 H at 2.89 Å (bonded to other atoms), 3 Eu (1 at 3.24 and 2 at 3.34 Å) and 2 Sr at 3.37 Å", "Br2": "2 H at 2.94 Å (bonded to other atoms), 3 Sr (1 at 3.25 and 2 at 3.34 Å) and 2 Eu at 3.35 Å"}, "shortest_distances_of_other_pairs_Å": {"Sr–Eu": 3.87}, "lowest_mixture_of_other_formulas": [{"formula": "Eu(OH)Br", "space_group": "Pnma", "share_of_atoms": 0.5, "formation_energy_eV_per_atom": -2.135, "structure_is_by_analogy": true}, {"formula": "Sr(OH)Br", "space_group": "C2/m", "share_of_atoms": 0.5, "formation_energy_eV_per_atom": -2.203, "structure_is_from": "the Materials Project"}], "energy_above_that_mixture_meV_per_atom": 9}, "notes_on_the_results": {"notes": ["Through its 3 O and 5 Br, Sr shares faces with 2 Sr and 1 Eu, edges with 6 Eu, and corners with 4 Sr. Through its 3 O and 5 Br, Eu shares faces with 1 Sr and 2 Eu, edges with 6 Sr, and corners with 4 Eu.", "The formation energy is relative to fcc Sr (ferromagnetic in r²SCAN, unlike the real metal; the moments lower that metal by about 8 meV per Sr atom), distorted bcc Eu (antiferromagnetic in r²SCAN), O₂ molecules, H₂ molecules and solid Br₂.", "The magnetic order is undecided, since the lowest states are too close to rank with confidence.", "The gap depends on the order: in r²SCAN and on the same k-points, another state, with opposed spins and no net moment, has a gap that is 0.09 eV wider.", "The band gap is indirect, from a point near k = (1, 0.35, 0) to Γ. Both edges of the gap belong to the majority spin. The least direct gap within one spin lies at Γ. r²SCAN puts europium's filled 4f states too high, so the real gap may be much wider than r²SCAN's. Here k is in the reciprocal axes of the conventional cell."]}, "run_times": {"relaxation_and_ground_state": ["The learned potential PET-OMat, first guess at the structure, which DFT may not use (8 atoms): 13 s on 4 vCPUs (Intel Xeon).", "r²SCAN single point, 5 runs (8 atoms, spin-polarised): from 11 s (120 k-points, light settings) to 33 s (160 k-points, light settings) on 4 vCPUs, summing to 1.7 min.", "r²SCAN single point, 6 runs (spin-polarised): from 8 s (16 atoms, 80 k-points, light settings) to 26 s (16 atoms, 144 k-points) on 16 vCPUs (Intel Xeon), summing to 79 s.", "r²SCAN relaxation (8 atoms, 120 k-points, spin-polarised, 6 steps): 26 s on 16 vCPUs (Intel Xeon).", "r²SCAN single point with band energies, 2 runs (8 atoms, 288 k-points, spin-polarised): 17 s (bands at 14 k-points) and 35 s (bands at 226 k-points) on 16 vCPUs (Intel Xeon).", "Together these used 50 vCPU-minutes."]}}